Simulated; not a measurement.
{"formula": "Ag2As3", "space_group": "C2/m", "property": "electric field gradients and quadrupole couplings", "method": {"name": "r²SCAN", "program": "dft", "known_error": "In our tests on 74 crystals, 83 quadrupole couplings of various elements lay typically 10% from the measured ones, and within 25% four times in five, though small ones can be far off."}, "notes": ["The gradients are for atoms at rest. Vzz is the tensor's principal value of largest size. A coupling is the size of eQVzz/h, for the isotope's tabulated quadrupole moment Q (Stone, IAEA, INDC(NDS)-0833, 2021). A site's number counts its element's sites in the structure's order."], "caution": "The crystal's structure or ground state is in some doubt; see the notes after the results.", "values": {"sites": {"Ag1": {"Vzz_1e21_V_per_m2": -19.8, "asymmetry": 0.17}, "Ag2": {"Vzz_1e21_V_per_m2": -16.8, "asymmetry": 0.12}, "As1": {"Vzz_1e21_V_per_m2": -11.0, "asymmetry": 0.16, "Vzz_axis": "at 65° to its shortest bond (to As)", "isotope": "75As", "quadrupole_coupling_size_MHz": 83.0, "highest_NQR_line_MHz": 41.7}, "As2": {"Vzz_1e21_V_per_m2": -23.1, "asymmetry": 0.56, "Vzz_axis": "at 88° to its shortest bond (to As)", "isotope": "75As", "quadrupole_coupling_size_MHz": 173, "highest_NQR_line_MHz": 91.1}}}, "structure": {"cell": {"a": 6.261, "b": 15.737, "c": 5.025, "beta": 111.74}, "sites": [["Ag", "4e", 0.25, 0.25, 0], ["Ag", "4h", 0, 0.0974, 0.5], ["As", "4i", 0.3016, 0, 0.9992], ["As", "8j", 0.187, 0.3772, 0.6903]], "relaxed_in": "r²SCAN", "starting_structure": "a calculated one from the Alexandria database"}, "ground_state": {"method": "r²SCAN", "program": "dft", "energy_above_hull_meV_per_atom": 56, "magnetic_order": "none"}, "notes_on_the_results": {"notes": ["By Löwdin's projections, As1's p orbital along the axis of Vzz holds 1.29 electrons, and the two across it 1.00 each on average; As2's p orbital along the axis of Vzz holds 1.51 electrons, and the two across it 1.05 each on average. These counts move charge from anions to cations, so they compare only between sites with like neighbours, and to about 0.03 electron. In our tests such counts followed large changes of a gradient, but not always those of about 10%.", "The remaining notes are on the crystal's structure and ground state.", "In r²SCAN, a gap as narrow as this crystal's is often half the real one, or less."]}, "run_times": {"this_property": ["r²SCAN single point with electric field gradients (10 atoms, 168 k-points): 19 s on 4 vCPUs (AMD EPYC).", "r²SCAN single point (10 atoms, 168 k-points): 29 s on 4 vCPUs (AMD EPYC).", "Together these used 3.2 vCPU-minutes."]}}